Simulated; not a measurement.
{"material": "Os(0001) on Ta₂O₅(110) (B-type pentoxide structure)", "family": "metal films on oxides and halides", "design": {"metal": "Os(0001)", "substrate": "Ta2O5(110)"}, "interface": "Os(0001) on Ta₂O₅(110) (B-type pentoxide structure)", "metal_structure": "hcp", "model": "A clean film on a clean face, at 0 K. It is strained to a common cell with at least six of its atoms to a layer, and never to a smaller one or a multiple of that, even where the two lattices match, so it usually meets the face at many different sites. The work of adhesion is the work to part them, or twice the metal's surface energy if that is less. The contact angle follows from it by the Young–Dupré equation.", "method": "r²SCAN+rVV10 with PAW at 450 eV, in the DFT code. The learned potential PET-MAD searched for the face's reconstruction and the film's placing, and DFT relaxed the lowest that it found, with the ceramic's lower half held and the film's outer layers rigid. There is no dipole correction. Each material's crystal and surface energy, and an insulator's band edges, were calculated once beforehand, and aren't among this design's timed runs.", "check_against_measurements": {"summary": "The work of adhesion was compared with published wetting, mostly read at second hand (Harding 1970, Ogino 1973, Li 1992, Gladkikh 2015, and others). Nearly all is of liquid drops, whose works were divided by 0.78, the median ratio of the liquids' measured tensions to the calculated surface energies. On 46 pairs, changes were 0.73 J/m² off, against 0.84 for predicting none, but changes of substrate alone were no better than predicting none, and Fe, Co and Ni on silica came out about 1 J/m² too low. So the least change is supported only for a change of metal. A single contact angle, fitted to all pairs, does better, at 0.60. Pairs that reacted in the laboratory were left out, though some are allowed here, such as Ti on MgO. The angle was not scored, and the height and the barrier are unchecked. Three pairs that were found later, on Y₂O₃ and BaTiO₃, were missed by 0.4 to 0.6 J/m², and leave those figures nearly as they are. Only 16 of the listed crystals were compared, so the rest are unchecked, as are films of Sb, Bi and compounds.", "properties": {"work of adhesion": {"bar": "missed, with an error in a change of 0.73 J/m² where at most 0.45 was allowed, and 73% of signs right where 80% were needed", "least_change_taken_as_resolved": "0.8 J/m²"}}, "failed": {"a work of adhesion's change between two substrates": "an error in a change of 0.68 J/m², against a bar of 0.45 and 0.60 for predicting no change"}}, "known_limit": "The work to part is the strained film's, while the metal's surface energy is the unstrained one. The contact angle, the cap on the work of adhesion and any interface energy therefore mix the two, and may be biased where the strain changes the film's area by over 5%, as it does in this cell. The size of that bias wasn't calculated.", "warnings": ["There is no Hubbard U, and no spin unless the metal is a magnet, so electrons that pass to the oxide's cations are poorly described."], "work_of_adhesion_J_per_m2": 1.43, "work_to_part_J_per_m2": 1.43, "work_to_part_before_sides_relax_J_per_m2": 1.97, "work_to_part_by_PET_MAD_J_per_m2": 0.95, "given_back_as_sides_relax_J_per_m2": {"film": 0.11, "ceramic": 0.44}, "contact_angle_degrees": 128, "metal_surface_energy_J_per_m2": 3.64, "ceramic_surface_energy_mean_of_both_faces_J_per_m2": 1.43, "first_layer_above_highest_ceramic_atom_angstrom": 2.16, "first_layer_to_nearest_ceramic_atom": {"Os–O": {"least_angstrom": 2.11, "mean_angstrom": 2.86, "film_atoms": 6, "film_atoms_near_the_least": 2, "near_means_within_angstrom": 0.35}, "Os–Ta": {"least_angstrom": 2.82, "mean_angstrom": 3.42, "film_atoms": 6, "film_atoms_near_the_least": 3, "near_means_within_angstrom": 0.35}}, "in_the_top_angstrom_of_a_cell_of_the_bare_face": "2 O and 1 Ta", "area_angstrom2": 36.7, "film_principal_strains": [0.012, -0.0646], "angle_as_laid_between_film_shortest_in_plane_bond_and_face_shortest_repeat_degrees": 0.0, "k_mesh": [5, 4, 1], "electron_barrier_with_HSE06_edges_eV": 1.99, "ceramic_HSE06_gap_on_its_mesh_eV": 4.79, "barrier_range_over_the_middle_atoms_eV": 0.75, "barrier_definition": "The bulk's HSE06 conduction edge, lined up on the electrostatic potential at the slab's middle atoms, less the slab's r²SCAN+rVV10 Fermi level. The range is the span of those atoms' line-ups. That span is between single sites of a thin, relaxed slab, and isn't the mean's error. In 173 test designs the innermost atoms alone moved the mean by at most about 0.25 eV.", "bulk_HSE06_and_r2SCAN_edges_seconds_on_16_CPUs": 100, "crystals": ["Ta₂O₅ is indexed in C2/c, with a = 12.782 Å, b = 4.846 Å, c = 5.512 Å, β = 104.2°, as DFT relaxed it. It started from the Crystallography Open Database's entry 1528678, of Nb2O5, which PET-MAD relaxed first."], "structure_relaxed_by_PET_MAD": {"cell_angstrom": [[5.512, 0.0, 0.0], [-1.569, 6.652, 0.0], [0.0, 0.0, 28.07]], "elements": ["O", "Ta", "O", "O", "O", "Ta", "O", "O", "Ta", "O", "O", "O", "Ta", "O", "O", "Ta", "O", "O", "O", "Ta", "O", "O", "Ta", "O", "O", "O", "Ta", "O", "Os", "Os", "Os", "Os", "Os", "Os", "Os", "Os", "Os", "Os", "Os", "Os", "Os", "Os", "Os", "Os", "Os", "Os", "Os", "Os", "Os", "Os", "Os", "Os"], "positions_angstrom": [[-0.274, 4.627, 5.5], [0.214, 2.833, 6.097], [0.276, 0.993, 5.628], [2.724, 0.576, 6.55], [1.899, 3.075, 6.663], [-0.492, 6.116, 6.748], [4.558, 2.713, 7.479], [3.505, 5.5, 7.644], [2.895, 1.831, 7.968], [0.696, 5.204, 8.106], [1.092, 0.964, 8.439], [3.882, 0.627, 9.082], [2.202, 5.169, 9.203], [2.566, 3.295, 9.241], [-0.157, 2.993, 10.253], [0.123, 1.16, 10.184], [3.996, 5.616, 10.293], [1.289, 5.334, 10.967], [1.71, 1.146, 11.19], [-0.553, 4.472, 11.492], [4.445, 0.837, 11.73], [3.432, 3.596, 12.253], [2.822, 0.222, 12.448], [0.604, 3.341, 12.872], [-0.358, 5.771, 12.864], [2.151, 5.556, 13.799], [2.208, 3.579, 13.66], [2.53, 1.518, 13.867], [3.655, 3.518, 16.105], [6.251, 3.505, 16.111], [4.893, 5.739, 16.046], [3.458, 7.944, 16.088], [7.647, 5.699, 15.949], [6.222, 7.981, 15.961], [4.954, 2.794, 18.273], [7.717, 2.807, 18.18], [6.274, 5.035, 18.18], [4.852, 7.249, 18.169], [3.51, 5.044, 18.182], [7.566, 7.234, 18.145], [3.562, 3.532, 20.414], [6.318, 3.532, 20.414], [4.877, 5.75, 20.414], [3.435, 7.967, 20.414], [7.633, 5.75, 20.414], [6.191, 7.967, 20.414], [4.961, 2.793, 22.57], [7.717, 2.793, 22.57], [6.276, 5.01, 22.57], [4.834, 7.228, 22.57], [3.52, 5.01, 22.57], [7.59, 7.228, 22.57]]}, "structure_relaxed_by_DFT": {"cell_angstrom": [[5.512, 0.0, 0.0], [-1.569, 6.652, 0.0], [0.0, 0.0, 28.07]], "elements": ["O", "Ta", "O", "O", "O", "Ta", "O", "O", "Ta", "O", "O", "O", "Ta", "O", "O", "Ta", "O", "O", "O", "Ta", "O", "O", "Ta", "O", "O", "O", "Ta", "O", "Os", "Os", "Os", "Os", "Os", "Os", "Os", "Os", "Os", "Os", "Os", "Os", "Os", "Os", "Os", "Os", "Os", "Os", "Os", "Os", "Os", "Os", "Os", "Os"], "positions_angstrom": [[-0.274, 4.627, 5.5], [0.214, 2.833, 6.097], [0.276, 0.993, 5.628], [2.724, 0.576, 6.55], [1.899, 3.075, 6.663], [-0.492, 6.116, 6.748], [4.558, 2.713, 7.479], [3.505, 5.5, 7.644], [2.895, 1.831, 7.968], [0.696, 5.204, 8.106], [1.092, 0.964, 8.439], [3.882, 0.627, 9.082], [2.202, 5.169, 9.203], [2.566, 3.295, 9.241], [-0.155, 3.001, 10.215], [0.108, 1.165, 10.187], [3.991, 5.619, 10.285], [1.288, 5.345, 10.947], [1.7, 1.15, 11.174], [-0.549, 4.463, 11.491], [4.432, 0.856, 11.717], [3.443, 3.581, 12.213], [2.812, 0.226, 12.442], [0.587, 3.345, 12.82], [-0.371, 5.785, 12.855], [2.142, 5.555, 13.741], [2.197, 3.584, 13.602], [2.489, 1.528, 13.829], [3.636, 3.517, 16.029], [6.208, 3.519, 16.036], [4.866, 5.747, 15.987], [3.441, 7.942, 16.036], [7.63, 5.707, 15.9], [6.189, 7.99, 15.919], [4.936, 2.794, 18.183], [7.698, 2.805, 18.128], [6.255, 5.026, 18.118], [4.82, 7.239, 18.113], [3.494, 5.023, 18.099], [7.563, 7.232, 18.094], [3.549, 3.516, 20.308], [6.305, 3.516, 20.308], [4.864, 5.733, 20.308], [3.422, 7.951, 20.308], [7.62, 5.733, 20.308], [6.178, 7.951, 20.308], [4.948, 2.777, 22.463], [7.705, 2.777, 22.463], [6.263, 4.994, 22.463], [4.822, 7.212, 22.463], [3.507, 4.994, 22.463], [7.578, 7.212, 22.463]]}, "run_times": ["search of a film's placings with PET-MAD (52 atoms): 49 s on 16 vCPUs (AMD EPYC).", "r²SCAN+rVV10 relaxation of a slab, 5 runs (24 to 52 atoms): 31 to 127 s each on 16 vCPUs (AMD EPYC, Intel Xeon).", "r²SCAN+rVV10 levels of a slab (52 atoms): 30 s on 16 vCPUs (Intel Xeon)."]}